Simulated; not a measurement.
{"formula": "Hf3NbFe4", "space_group": "P4/mmm", "property": "magnetic moments under pressure", "method": {"name": "r²SCAN, from cells of slightly less and more volume with the shape and atoms relaxed, at 0 K", "program": "dft", "known_error": "In our tests of r²SCAN on three strongly magnetic metals, the net moment's fall with pressure was within 12% of the measured one in two of them, but three times too small in YFe₂, and in 29 crystals whose d ln m/d ln V was 1 or more, another meta-GGA found no magnetic order in half, and typically differed by a factor of two in the rest."}, "notes": ["The values leave out spin–orbit coupling.", "The remaining notes are on the crystal's structure and ground state.", "r²SCAN puts the magnetic metals Cr, Fe and Co too low in energy beside many of their compounds, so one that has been made can seem unstable, most of all where that element is among its competing phases.", "r²SCAN can give a metal moments that are too large, or that the real one lacks, and can choose the wrong order."], "caution": "The crystal's structure or ground state is in some doubt; see the notes after the results.", "values": {"log_moment_slope_with_log_volume": 2.56, "hydrostatic_bulk_modulus_GPa": 163}, "structure": {"cell": {"a": 3.11, "c": 12.601}, "sites": [["Hf", "1a", 0, 0, 0], ["Hf", "2g", 0, 0, 0.2505], ["Nb", "1b", 0, 0, 0.5], ["Fe", "2h", 0.5, 0.5, 0.1265], ["Fe", "2h", 0.5, 0.5, 0.3825]], "relaxed_in": "r²SCAN", "starting_structure": "a calculated one from the Alexandria database"}, "ground_state": {"method": "r²SCAN", "program": "dft", "energy_above_hull_meV_per_atom": 107, "magnetic_order": "antiferromagnetic"}, "notes_on_the_results": {"notes": ["With 2% less and more volume (steps of 0.02 in ln V), and the shape and atoms relaxed, in the same magnetic order, the pressure changes by +3.42 and −3.11 GPa, which is a bulk modulus of 163 GPa. Each 1% of volume changes a by 0.33% and c by 0.34%.", "The integral of the spin density's size, which is 0.80 μB per atom, changes by −5.02% when squeezed and by +5.24% when stretched, so d ln m/d ln V is 2.56.", "The remaining notes are on the crystal's structure and ground state.", "In its magnetic order, a distortion strains the crystal by up to 0.9%, which is averaged out in the structure that is given."]}, "run_times": {"this_property": ["r²SCAN relaxation in a fixed cell, 6 runs (16 atoms, 360 k-points, spin-polarised): from 67 s (2 steps) to 4.0 min (4 steps) on 16 vCPUs, summing to 16 min."]}}